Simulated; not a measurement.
{"formula": "Sr4Pd3Bi8", "space_group": "P-4m2", "property": "electric field gradients and quadrupole couplings", "method": {"name": "r²SCAN+rVV10", "program": "our DFT code", "known_error": "In our tests on 74 crystals, 83 quadrupole couplings of various elements lay typically 10% from the measured ones, and within 25% four times in five, though small ones can be far off."}, "notes": ["The gradients are for atoms at rest. Vzz is the tensor's principal value of largest size. A coupling is the size of eQVzz/h, for the isotope's tabulated quadrupole moment Q (Stone, IAEA, INDC(NDS)-0833, 2021, and for Bi arXiv:2503.19488). A site's number counts its element's sites in the structure's order. The gradients are calculated with harder PAW data than usual, which can change the gradients at elements other than Bi by about a tenth.", "Spin–orbit coupling is left out, which can move the gradients at and beside Bi. In our tests it moved some heavy elements' by next to nothing, and Bi's in Bi₂Se₃ by over half."], "caution": "Some of these results are doubtful; see the notes after them.", "values": {"sites": {"Sr1": {"Vzz_1e21_V_per_m2": -1.66, "asymmetry": 0.15, "isotope": "87Sr", "quadrupole_coupling_size_MHz": 12.3, "highest_NQR_line_MHz": 2.04}, "Sr2": {"Vzz_1e21_V_per_m2": -1.13, "asymmetry": 0.86, "isotope": "87Sr", "quadrupole_coupling_size_MHz": 8.31, "highest_NQR_line_MHz": 1.3}, "Pd1": {"Vzz_1e21_V_per_m2": 3.0, "asymmetry": 0.0, "isotope": "105Pd", "quadrupole_coupling_size_MHz": 47.8, "highest_NQR_line_MHz": 14.3}, "Pd2": {"Vzz_1e21_V_per_m2": 2.93, "asymmetry": 0.0, "isotope": "105Pd", "quadrupole_coupling_size_MHz": 46.8, "highest_NQR_line_MHz": 14.0}, "Pd3": {"Vzz_1e21_V_per_m2": 4.3, "asymmetry": 0.0, "isotope": "105Pd", "quadrupole_coupling_size_MHz": 68.6, "highest_NQR_line_MHz": 20.6}, "Bi1": {"Vzz_1e21_V_per_m2": -82.3, "asymmetry": 0.03, "Vzz_axis": "along c", "isotope": "209Bi", "quadrupole_coupling_size_MHz": 840, "highest_NQR_line_MHz": 140}, "Bi2": {"Vzz_1e21_V_per_m2": -90.1, "asymmetry": 0.0, "Vzz_axis": "along c", "isotope": "209Bi", "quadrupole_coupling_size_MHz": 919, "highest_NQR_line_MHz": 153}, "Bi3": {"Vzz_1e21_V_per_m2": 24.5, "asymmetry": 0.72, "Vzz_axis": "along c", "isotope": "209Bi", "quadrupole_coupling_size_MHz": 250, "highest_NQR_line_MHz": 39.8}, "Bi4": {"Vzz_1e21_V_per_m2": 29.8, "asymmetry": 0.06, "Vzz_axis": "along c", "isotope": "209Bi", "quadrupole_coupling_size_MHz": 304, "highest_NQR_line_MHz": 50.7}}}, "structure": {"cell": {"a": 4.672, "c": 20.531}, "sites": [["Sr", "2g", 0, 0.5, 0.1216], ["Sr", "2g", 0, 0.5, 0.6179], ["Pd", "1a", 0, 0, 0], ["Pd", "1b", 0.5, 0.5, 0], ["Pd", "1c", 0.5, 0.5, 0.5], ["Bi", "2e", 0, 0, 0.2503], ["Bi", "2f", 0.5, 0.5, 0.2512], ["Bi", "2g", 0, 0.5, 0.4368], ["Bi", "2g", 0, 0.5, 0.9284]], "relaxed_in": "r²SCAN+rVV10", "starting_structure": "a calculated one from the Alexandria database"}, "ground_state": {"method": "r²SCAN+rVV10", "program": "our DFT code", "energy_above_hull_meV_per_atom": 72, "magnetic_order": "none"}, "notes_on_the_results": {"notes": ["By Löwdin's projections, Bi1's p orbital along the axis of Vzz holds 1.37 electrons, and the two across it 0.97 each on average; Bi2's p orbital along the axis of Vzz holds 1.39 electrons, and the two across it 0.96 each on average; Bi4's p orbital along the axis of Vzz holds 1.04 electrons, and the two across it 1.18 each on average. These counts move charge from anions to cations, so they compare only between sites with like neighbours, and to about 0.03 electron. In our tests such counts followed large changes of a gradient, but not always those of about 10%.", "The gradient at Pd1, Pd2 and Pd3 is what is left of large parts that cancel. In our repeats of gradients over 0.3 × 10²¹ V/m² that passed our other checks, our DFT code's and VASP's sizes differed by over a quarter at 3 of 36 sites of Pd and 12 of 55 of Pt.", "At Sr1, Sr2, Pd1, Pd2 and Pd3, a coarser mesh of k-points may change the gradient by up to a quarter, or by 0.04 × 10²¹ V/m² where it is small.", "Where the asymmetry is near 1, Vzz's sign and axis say little."]}, "run_times": {"this_property": ["Our DFT code, r²SCAN+rVV10 single point with electric field gradients, 2 runs (15 atoms, 800 eV cutoff): 2.3 min (256 k-points) and 5.2 min (400 k-points) on 16 vCPUs (Intel Xeon).", "Our DFT code, r²SCAN+rVV10 single point (15 atoms, 256 k-points): 25 s on 16 vCPUs (AMD EPYC).", "Together these used 2.1 vCPU-hours."]}}